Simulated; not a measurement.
{"formula": "Ba6PtAgIn", "space_group": "P312", "property": "electric field gradients and quadrupole couplings", "method": {"name": "r²SCAN", "program": "our DFT code", "known_error": "In our tests on 74 crystals, 83 quadrupole couplings of various elements lay typically 10% from the measured ones, and within 25% four times in five, though small ones can be far off."}, "notes": ["The gradients are for atoms at rest. Vzz is the tensor's principal value of largest size. A coupling is the size of eQVzz/h, for the isotope's tabulated quadrupole moment Q (Stone, IAEA, INDC(NDS)-0833, 2021). The gradients are calculated with harder PAW data than usual, which can change the gradients at elements other than Pt by about a tenth.", "Spin–orbit coupling is left out, which can move the gradients at and beside Pt and In. In our tests it moved some heavy elements' by next to nothing, and Bi's in Bi₂Se₃ by over half.", "The gradient at Pt is what is left of large parts that cancel. In our repeats of gradients over 0.3 × 10²¹ V/m² that passed our other checks, our DFT code's and VASP's sizes differed by over a quarter at 3 of 36 sites of Pd and 12 of 55 of Pt."], "caution": "Some of these results are doubtful; see the notes after them.", "structure": {"cell": {"a": 8.259, "c": 7.701}, "sites": [["Ba", "6l", 0.0127, 0.3149, 0.7581], ["Pt", "1a", 0, 0, 0], ["Ag", "1c", "1/3", "2/3", 0], ["In", "1f", "2/3", "1/3", 0.5]], "relaxed_in": "r²SCAN", "starting_structure": "a calculated one from the Alexandria database"}, "values": {"sites": {"Ba": {"Vzz_1e21_V_per_m2": -8.19, "asymmetry": 0.99, "isotope": "137Ba", "quadrupole_coupling_size_MHz": 46.8, "highest_NQR_line_MHz": 27.0}, "Ag": {"Vzz_1e21_V_per_m2": -1.14, "asymmetry": 0.0}, "In": {"Vzz_1e21_V_per_m2": 5.38, "asymmetry": 0.0, "isotope": "115In", "quadrupole_coupling_size_MHz": 100, "highest_NQR_line_MHz": 16.7}}}, "ground_state": {"method": "r²SCAN", "program": "our DFT code", "energy_above_hull_meV_per_atom": 91, "magnetic_order": "none"}, "notes_on_the_results": {"notes": ["By Löwdin's projections, Pt's d orbitals hold 9.20 electrons, and dxy + dx²−y² − (dxz + dyz)/2 − dz² is 0.00, with z along the axis of Vzz. These counts move charge from anions to cations, so they compare only between sites with like neighbours, and to about 0.03 electron. A positive imbalance makes Vzz more positive, but uneven p orbitals, which aren't counted, often outweigh it.", "At Ba, Ag and In, a coarser mesh of k-points may change the gradient by up to a quarter, or by 0.04 × 10²¹ V/m² where it is small.", "Where the asymmetry is near 1, Vzz's sign and axis say little.", "The remaining notes are on the crystal's structure and ground state.", "No moments are counted, by the atomic spheres and the net moment, but the run that gives the ground state's energy is spin-polarised, which the real crystal may not be. Its spin density's absolute value adds up to 0.17 μB per atom. Other results here may be for a state without spin."]}, "run_times": {"this_property": ["Our DFT code, r²SCAN single point with electric field gradients, 2 runs (9 atoms, 800 eV cutoff): 97 s (576 k-points) and 3.3 min (1,100 k-points) on 16 vCPUs (Intel Xeon).", "Our DFT code, r²SCAN single point, 2 runs (9 atoms, 288 k-points, spin-polarised): 7.2 min each on 16 vCPUs (Intel Xeon).", "Together these used 5.2 vCPU-hours."]}}